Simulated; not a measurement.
{"material": "amorphous Zr₀.₆Pr₀.₄O₁.₈ on monolayer WSe₂", "family": "amorphous insulators on monolayer channels", "design": {"channel": "WSe2", "host": "Zr", "guest": "Pr", "share": 0.4, "nitrogen": 0}, "what": "one periodic stack of amorphous Zr₀.₆Pr₀.₄O₁.₈ and monolayer WSe₂, with two interfaces", "formula": "Pr16W12Zr24H8O76Se24", "method": "A stack is periodic, with one perfect trigonal prismatic sheet of 12 formula units between the two faces of a film of the insulator. The film was melted and quenched alone by the learned potential PET-MAD, with every mass set to 25 u, and four hydrogens on each face, which extra anions balance (two H₂O in an oxide). Restraints kept it within 21 Å, the anions apart, and each hydrogen on an anion near its face. That potential, with D3's dispersion, laid the sheet on the film and set the stack's height. Then r²SCAN+rVV10 relaxed its atoms for up to about eight steps at Γ, and r²SCAN at one other k-point lined up the sheet and the film's middle by the potentials at their atoms. The insulator's edges are medians over 6 cells of the glass alone, which PET-MAD quenched and r²SCAN relaxed. They are from PBE0 with 1/ε∞ of exact exchange, in one snapshot of PET-MAD's zero-point and 300 K vibrations. The sheet is cut from the 2H crystal, as r²SCAN+rVV10 relaxes that. Its edges are the free sheet's in HSE06, each moved as spin–orbit coupling moves r²SCAN's. The code is our DFT code, but for the crystal, the spin–orbit shifts and the glass's ε∞, which are VASP's.", "check_against_measurements": {"summary": "This method failed its check, against 20 barriers for holes by photoemission on MoS₂ and WS₂ of one or more layers. A change of insulator was 1.31 eV off (root mean square), where 0.5 was allowed and predicting no change gives 1.28. The values were 1.0 eV off, and the worst, one each of TiO₂ and ZnO, 2.5 eV. Three changes of channel on silica were 0.95 eV off, against 0.57. Six conduction edges by internal photoemission were from 0.4 eV too low to 1.4 eV too high. These figures are from before hydrogen was tethered to the anions in the melt. The channel's gap, which the barrier for electrons subtracts, is unchecked, as are the density, the permittivity and the bonds.", "properties": {}}, "known_limit": "Where our DFT code holds a lanthanide's 4f shell in the core, it uses pslibrary's PAW files with an added f projector. That projector was set by agreement with VASP, so a repeat in VASP isn't wholly independent.", "caveats": ["The barriers rest on the dipoles of the film's faces, which the potential and the assumed amount of hydrogen set, and the standard errors leave that out. The potential feels no long-range field, and nothing keeps a film unpolarised. So a stack's barriers are for the film's middle, between faces whose own can differ by 2 eV. An insulator that is grown on a sheet may meet it quite differently, and its screening of the sheet's gap isn't included.", "A stack has a gap if r²SCAN gives it over 0.3 eV at its one k-point. The others are averaged in, and the mean is unsound if they are the majority.", "The learned potential treated Pr as La. DFT has Pr with its 4f shell in the core, so the edges leave out any 4f levels.", "By our own rule, a cell is partly crystallised if its cations' strongest Bragg peak is over half a perfect crystal's. Glassy ones have 0.15 to 0.4 of it, and some lie between.", "The hybrid's gaps of these glasses can miss those of real films by about 2 eV either way. Silica's is 9.9 eV against a measured 8.9 (Afanas'ev and Stesmans, 2000).", "The quick quench leaves defects in some films, such as molecules of water, or silicon with under four anions."], "this_stack": {"electron_barrier_ev": 2.565, "hole_barrier_ev": 1.289, "r2scan_gap_at_one_k_point_ev": 2.209}, "mean_of_all_stacks": {"electron_barrier_ev": 2.228, "hole_barrier_ev": 1.626, "percent_with_a_gap": 100.0}, "partly_crystallised": false, "strongest_bragg_peak_of_the_cations": 0.202, "closest_pair_across_without_hydrogen": {"atoms": "Se–O", "angstrom": 3.0}, "hydrogens_on_no_anion": 0, "oxygens_with_two_or_more_hydrogens": 0, "quench_ps": 15.6, "structure_from_learned_potential": {"lattice_angstrom": [[11.424, 0.0, 0.0], [-5.712, 9.894, 0.0], [0.0, 0.0, 23.227]], "sites_fractional": [["W", 0.1621, 0.6578, 0.0733], ["Se", 0.8273, 0.3238, 0.0012], ["Se", 0.8265, 0.3246, 0.1448], ["W", 0.3258, 0.9895, 0.0725], ["Se", 0.9936, 0.6552, 0.0029], ["Se", 0.9937, 0.6572, 0.1435], ["W", 0.1594, 0.1575, 0.0726], ["Se", 0.8281, 0.826, 0.0016], ["Se", 0.8271, 0.8232, 0.1441], ["W", 0.3268, 0.4918, 0.0718], ["Se", 0.9929, 0.1581, 0.002], ["Se", 0.9946, 0.1583, 0.1456], ["W", 0.4937, 0.8264, 0.0721], ["Se", 0.1588, 0.4904, 0.0011], ["Se", 0.1619, 0.4914, 0.145], ["W", 0.4941, 0.3243, 0.072], ["Se", 0.1603, 0.9918, 0.0009], ["Se", 0.1601, 0.9913, 0.1441], ["W", 0.6609, 0.6576, 0.072], ["Se", 0.3266, 0.3236, 0.0004], ["Se", 0.3265, 0.3252, 0.1426], ["W", 0.8282, 0.9924, 0.0741], ["Se", 0.4946, 0.6589, 0.0003], ["Se", 0.4941, 0.6604, 0.1418], ["W", 0.662, 0.1577, 0.0732], ["Se", 0.3262, 0.8241, 0.0004], ["Se", 0.3276, 0.825, 0.1446], ["W", 0.8255, 0.4891, 0.0729], ["Se", 0.4948, 0.1565, 0.0016], ["Se", 0.4935, 0.1561, 0.143], ["W", 0.9947, 0.8253, 0.0726], ["Se", 0.6606, 0.4904, 0.0006], ["Se", 0.6595, 0.4908, 0.144], ["W", 0.9933, 0.3242, 0.0736], ["Se", 0.664, 0.9929, 0.0021], ["Se", 0.6595, 0.9903, 0.1452], ["O", 0.6291, 0.3332, 0.7485], ["O", 0.9403, 0.5689, 0.3988], ["O", 0.5923, 0.8674, 0.4842], ["O", 0.725, 0.4785, 0.6003], ["O", 0.339, 0.6868, 0.5658], ["Pr", 0.6923, 0.6931, 0.2996], ["Zr", 0.3898, 0.67, 0.3649], ["O", 0.6031, 0.7811, 0.7433], ["O", 0.8066, 0.8473, 0.8367], ["O", 0.3594, 0.0777, 0.4105], ["O", 0.7257, 0.2971, 0.381], ["O", 0.732, 0.6145, 0.695], ["O", 0.7383, 0.6788, 0.4902], ["Pr", 0.2073, 0.835, 0.5923], ["O", 0.2263, 0.9607, 0.6774], ["Zr", 0.9553, 0.155, 0.4436], ["O", 0.4779, 0.4412, 0.7377], ["Pr", 0.0545, 0.0565, 0.5678], ["Zr", 0.8643, 0.3822, 0.4439], ["Pr", 0.2936, 0.4706, 0.5363], ["O", 0.1724, 0.1945, 0.653], ["O", 0.2034, 0.7912, 0.493], ["O", 0.4774, 0.5245, 0.2529], ["O", 0.5345, 0.0501, 0.3238], ["O", 0.0997, 0.9078, 0.7772], ["Zr", 0.929, 0.2459, 0.6623], ["O", 0.1096, 0.3531, 0.7242], ["O", 0.91, 0.2468, 0.8168], ["Zr", 0.8948, 0.4612, 0.5922], ["O", 0.2561, 0.0895, 0.5222], ["O", 0.6604, 0.4881, 0.3298], ["Pr", 0.5911, 0.0884, 0.4313], ["O", 0.1567, 0.2223, 0.283], ["Pr", 0.7316, 0.994, 0.7945], ["O", 0.5195, 0.2159, 0.6508], ["O", 0.8788, 0.4946, 0.8325], ["Pr", 0.6045, 0.4698, 0.4272], ["O", 0.3838, 0.3242, 0.3815], ["Pr", 0.0295, 0.3364, 0.2984], ["O", 0.6583, 0.3198, 0.4824], ["O", 0.7664, 0.02, 0.3884], ["Pr", 0.7866, 0.7281, 0.6047], ["O", 0.5637, 0.6591, 0.3927], ["O", 0.4458, 0.2624, 0.2607], ["O", 0.4123, 0.3583, 0.4933], ["O", 0.4645, 0.9168, 0.753], ["O", 0.6411, 0.149, 0.8067], ["O", 0.8189, 0.9333, 0.2778], ["O", 0.4325, 0.1781, 0.8702], ["Zr", 0.4567, 0.0265, 0.8431], ["O", 0.0891, 0.1049, 0.4017], ["O", 0.2536, 0.2409, 0.7683], ["Zr", 0.4405, 0.2763, 0.797], ["O", 0.5373, 0.7912, 0.3056], ["Zr", 0.088, 0.2593, 0.8099], ["O", 0.2315, 0.7144, 0.3248], ["Zr", 0.2698, 0.1861, 0.4464], ["O", 0.9179, 0.4174, 0.7064], ["Pr", 0.4889, 0.2231, 0.5518], ["O", 0.0678, 0.4153, 0.6148], ["O", 0.0067, 0.7886, 0.8861], ["O", 0.9564, 0.9105, 0.6584], ["Zr", 0.2547, 0.8591, 0.7465], ["Zr", 0.2998, 0.3763, 0.6929], ["Zr", 0.4854, 0.7789, 0.6765], ["O", 0.3294, 0.5665, 0.6811], ["O", 0.7579, 0.1465, 0.7153], ["O", 0.8172, 0.197, 0.4829], ["Zr", 0.5596, 0.1068, 0.7087], ["Pr", 0.6837, 0.3109, 0.2892], ["Zr", 0.7229, 0.8181, 0.4432], ["O", 0.9449, 0.4795, 0.2813], ["O", 0.284, 0.761, 0.6761], ["O", 0.4798, 0.0098, 0.5236], ["Pr", 0.6758, 0.6437, 0.783], ["O", 0.9427, 0.7401, 0.2728], ["Zr", 0.378, 0.7877, 0.4915], ["Zr", 0.0331, 0.6521, 0.3254], ["O", 0.5319, 0.4539, 0.8495], ["Zr", 0.5979, 0.4207, 0.6709], ["Zr", 0.6927, 0.9955, 0.3072], ["O", 0.8935, 0.0925, 0.6138], ["O", 0.277, 0.854, 0.8389], ["O", 0.0873, 0.1338, 0.8717], ["O", 0.396, 0.0877, 0.765], ["O", 0.186, 0.4545, 0.8501], ["O", 0.1132, 0.8455, 0.3685], ["O", 0.0386, 0.6298, 0.6327], ["O", 0.7934, 0.2609, 0.6071], ["Zr", 0.8121, 0.3408, 0.781], ["O", 0.0028, 0.8266, 0.556], ["O", 0.2552, 0.0014, 0.2814], ["Zr", 0.3209, 0.9327, 0.3504], ["O", 0.9921, 0.3282, 0.399], ["Pr", 0.0328, 0.98, 0.315], ["O", 0.3287, 0.6039, 0.4523], ["O", 0.977, 0.0621, 0.768], ["Zr", 0.0056, 0.9483, 0.8401], ["O", 0.2762, 0.4878, 0.3253], ["O", 0.1318, 0.6519, 0.7635], ["Pr", 0.6859, 0.0139, 0.5674], ["Zr", 0.1343, 0.5565, 0.6874], ["Pr", 0.9955, 0.7572, 0.4616], ["O", 0.8048, 0.1848, 0.2763], ["O", 0.4355, 0.4094, 0.6252], ["O", 0.1254, 0.2473, 0.4963], ["O", 0.9405, 0.5159, 0.5115], ["O", 0.5342, 0.9715, 0.646], ["O", 0.8493, 0.8108, 0.3824], ["Zr", 0.3449, 0.3551, 0.3032], ["Pr", 0.0933, 0.6306, 0.8597], ["O", 0.4126, 0.851, 0.403], ["O", 0.6196, 0.7941, 0.6173], ["Zr", 0.1002, 0.0278, 0.7077], ["O", 0.5684, 0.9387, 0.8767], ["O", 0.8755, 0.9795, 0.4942], ["H", 0.4339, 0.5764, 0.2447], ["H", 0.4473, 0.2774, 0.2198], ["H", 0.3239, 0.0858, 0.2638], ["H", 0.9488, 0.7228, 0.2324], ["H", 0.2618, 0.474, 0.8745], ["H", 0.9317, 0.7464, 0.9126], ["H", 0.5289, 0.8554, 0.8978], ["H", 0.5497, 0.4379, 0.8883]]}, "structure_after_r2scan": {"lattice_angstrom": [[11.424, 0.0, 0.0], [-5.712, 9.894, 0.0], [0.0, 0.0, 23.227]], "sites_fractional": [["W", 0.17, 0.6531, 0.0732], ["Se", 0.8352, 0.3192, 0.0005], ["Se", 0.8336, 0.3202, 0.1453], ["W", 0.3334, 0.9858, 0.0721], ["Se", 0.0022, 0.6513, 0.0018], ["Se", 0.0016, 0.6527, 0.1436], ["W", 0.1669, 0.1526, 0.072], ["Se", 0.8349, 0.8218, 0.0009], ["Se", 0.8344, 0.8184, 0.1443], ["W", 0.3348, 0.4867, 0.0718], ["Se", 0.9999, 0.1539, 0.0013], ["Se", 0.0017, 0.153, 0.1457], ["W", 0.5022, 0.822, 0.0717], ["Se", 0.1668, 0.4855, 0.001], ["Se", 0.1698, 0.4868, 0.1454], ["W", 0.5007, 0.3192, 0.072], ["Se", 0.1677, 0.9871, 0.9995], ["Se", 0.1673, 0.9866, 0.1443], ["W", 0.6681, 0.6529, 0.0718], ["Se", 0.3338, 0.3189, 0.9996], ["Se", 0.3329, 0.3197, 0.1432], ["W", 0.8349, 0.9871, 0.0737], ["Se", 0.5017, 0.654, 0.9996], ["Se", 0.502, 0.6559, 0.1425], ["W", 0.6693, 0.153, 0.0729], ["Se", 0.3341, 0.8197, 0.0001], ["Se", 0.336, 0.8211, 0.1447], ["W", 0.8334, 0.4846, 0.0725], ["Se", 0.5024, 0.1522, 0.0007], ["Se", 0.5012, 0.1517, 0.1438], ["W", 0.0021, 0.8208, 0.0719], ["Se", 0.6677, 0.4856, 1.0], ["Se", 0.6675, 0.4863, 0.1443], ["W", 0.0008, 0.3199, 0.0737], ["Se", 0.6714, 0.9886, 0.0009], ["Se", 0.6674, 0.9858, 0.1454], ["O", 0.6139, 0.3335, 0.7452], ["O", 0.9597, 0.5663, 0.3983], ["O", 0.6036, 0.8782, 0.4811], ["O", 0.7081, 0.4714, 0.5965], ["O", 0.362, 0.7063, 0.5728], ["Pr", 0.7014, 0.6908, 0.3053], ["Zr", 0.3996, 0.6753, 0.3661], ["O", 0.5819, 0.7834, 0.7347], ["O", 0.7822, 0.8427, 0.8337], ["O", 0.3722, 0.0807, 0.412], ["O", 0.7607, 0.2833, 0.3763], ["O", 0.7187, 0.6105, 0.6909], ["O", 0.7435, 0.679, 0.4918], ["Pr", 0.208, 0.8389, 0.5922], ["O", 0.2104, 0.9579, 0.6771], ["Zr", 0.9677, 0.1583, 0.45], ["O", 0.463, 0.4408, 0.7352], ["Pr", 0.0616, 0.0571, 0.5704], ["Zr", 0.8718, 0.3814, 0.4447], ["Pr", 0.3093, 0.4655, 0.538], ["O", 0.1702, 0.1936, 0.655], ["O", 0.2114, 0.7871, 0.4942], ["O", 0.4881, 0.5243, 0.2559], ["O", 0.5428, 0.0517, 0.3236], ["O", 0.0833, 0.907, 0.7779], ["Zr", 0.9168, 0.2485, 0.6629], ["O", 0.0917, 0.3502, 0.724], ["O", 0.8908, 0.2441, 0.8155], ["Zr", 0.8847, 0.461, 0.5921], ["O", 0.2669, 0.0885, 0.5263], ["O", 0.6816, 0.488, 0.3368], ["Pr", 0.6047, 0.0858, 0.4291], ["O", 0.1532, 0.2214, 0.2885], ["Pr", 0.7092, 0.9915, 0.7901], ["O", 0.5038, 0.2144, 0.6482], ["O", 0.8599, 0.4904, 0.8331], ["Pr", 0.6068, 0.4759, 0.4313], ["O", 0.3864, 0.3266, 0.3839], ["Pr", 0.0243, 0.3328, 0.3086], ["O", 0.6654, 0.3176, 0.4725], ["O", 0.7834, 0.0233, 0.3879], ["Pr", 0.7892, 0.7254, 0.6012], ["O", 0.5764, 0.6649, 0.3938], ["O", 0.4555, 0.2699, 0.2639], ["O", 0.4222, 0.3559, 0.4961], ["O", 0.4485, 0.9286, 0.7572], ["O", 0.6264, 0.1524, 0.8046], ["O", 0.8271, 0.9278, 0.2784], ["O", 0.4261, 0.1854, 0.8695], ["Zr", 0.4423, 0.028, 0.8412], ["O", 0.0967, 0.0986, 0.4092], ["O", 0.2395, 0.2499, 0.7725], ["Zr", 0.4286, 0.2809, 0.7968], ["O", 0.5466, 0.7915, 0.3061], ["Zr", 0.0669, 0.2548, 0.8112], ["O", 0.2436, 0.7225, 0.3231], ["Zr", 0.2809, 0.1799, 0.4489], ["O", 0.903, 0.4207, 0.7049], ["Pr", 0.5059, 0.2195, 0.549], ["O", 0.0515, 0.4182, 0.6149], ["O", 0.985, 0.7818, 0.886], ["O", 0.9475, 0.9121, 0.6568], ["Zr", 0.2412, 0.8609, 0.746], ["Zr", 0.2818, 0.3757, 0.694], ["Zr", 0.4723, 0.7698, 0.6603], ["O", 0.3098, 0.5623, 0.6788], ["O", 0.7428, 0.149, 0.7134], ["O", 0.8229, 0.1953, 0.4852], ["Zr", 0.5441, 0.108, 0.7076], ["Pr", 0.6893, 0.3076, 0.2918], ["Zr", 0.734, 0.823, 0.4455], ["O", 0.9555, 0.4831, 0.2796], ["O", 0.2753, 0.763, 0.6767], ["O", 0.4908, 0.0132, 0.5226], ["Pr", 0.6515, 0.6478, 0.7762], ["O", 0.9468, 0.7437, 0.2754], ["Zr", 0.3883, 0.7917, 0.4938], ["Zr", 0.0434, 0.6552, 0.3247], ["O", 0.5255, 0.4664, 0.8461], ["Zr", 0.58, 0.4198, 0.6672], ["Zr", 0.7059, 0.9958, 0.3068], ["O", 0.9009, 0.105, 0.614], ["O", 0.2612, 0.8566, 0.8399], ["O", 0.0594, 0.1247, 0.8728], ["O", 0.3771, 0.0946, 0.7638], ["O", 0.1583, 0.4539, 0.8519], ["O", 0.1221, 0.8457, 0.3704], ["O", 0.0284, 0.634, 0.6309], ["O", 0.7776, 0.2583, 0.6046], ["Zr", 0.795, 0.3412, 0.7794], ["O", 0.0088, 0.8312, 0.5553], ["O", 0.2587, 0.008, 0.2833], ["Zr", 0.3302, 0.9356, 0.3502], ["O", 0.0144, 0.3333, 0.4077], ["Pr", 0.0387, 0.9793, 0.3205], ["O", 0.3476, 0.6105, 0.4558], ["O", 0.9597, 0.0604, 0.7675], ["Zr", 0.981, 0.9412, 0.8394], ["O", 0.2824, 0.493, 0.3266], ["O", 0.1142, 0.6549, 0.7618], ["Pr", 0.6949, 0.018, 0.5666], ["Zr", 0.1208, 0.5599, 0.6865], ["Pr", 0.0004, 0.7496, 0.4618], ["O", 0.8101, 0.1791, 0.2707], ["O", 0.4209, 0.4207, 0.6231], ["O", 0.1344, 0.25, 0.5033], ["O", 0.9287, 0.5201, 0.5114], ["O", 0.5278, 0.9688, 0.6456], ["O", 0.8612, 0.8117, 0.3863], ["Zr", 0.3434, 0.3556, 0.3064], ["Pr", 0.0775, 0.6316, 0.8568], ["O", 0.4185, 0.8525, 0.4041], ["O", 0.6281, 0.7973, 0.6096], ["Zr", 0.0855, 0.0263, 0.7088], ["O", 0.5583, 0.9435, 0.875], ["O", 0.8791, 0.9801, 0.4994], ["H", 0.4524, 0.5845, 0.2502], ["H", 0.4697, 0.3052, 0.2253], ["H", 0.3265, 0.0927, 0.2656], ["H", 0.9503, 0.73, 0.2345], ["H", 0.2474, 0.4851, 0.8675], ["H", 0.9, 0.7258, 0.9052], ["H", 0.5192, 0.8565, 0.8933], ["H", 0.5507, 0.4542, 0.8843]]}, "definitions": "The barrier for holes is the channel's valence edge less the insulator's, and that for electrons is the insulator's conduction edge less the channel's. By our own rule, the glass's valence edge passes over one filled level for every 20 anions, which in oxides usually puts it 0.2 to 0.7 eV under the highest, and with nitrogen can put it further. Its conduction edge passes over up to as many empty levels that are spread over fewer than ten atoms.", "run_times": ["r²SCAN and HSE06 on the channel in our DFT code, 2 runs (3 to 12 atoms): 24 to 45 s each on 16 vCPUs (AMD EPYC, Intel Xeon).", "melt, quench and vibrations of the glass with PET-MAD, 6 runs (98 atoms): 1,494 to 2,670 s each on 4 vCPUs (AMD EPYC).", "r²SCAN relaxation of the glass in our DFT code, 6 runs (98 atoms): 124 to 771 s each on 16 vCPUs (AMD EPYC, Intel Xeon).", "levels of the glass in our DFT code, once with HSE06 and twice with dielectric-dependent PBE0, 6 runs (98 atoms): 216 to 422 s each on 16 vCPUs (AMD EPYC, Intel Xeon).", "melt and quench of the film with PET-MAD, 16 runs (124 atoms): 1,286 to 2,872 s each on 4 vCPUs (AMD EPYC, Intel Xeon).", "relaxation of the sheet on the film with PET-MAD and D3, 16 runs (160 atoms): 384 to 839 s each on 4 vCPUs (AMD EPYC).", "r²SCAN+rVV10 relaxation of the stack in our DFT code, 16 runs (160 atoms): 88 to 340 s each on 16 vCPUs (AMD EPYC, Intel Xeon)."]}